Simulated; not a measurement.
{"formula": "CsCuZrSe3", "space_group": "Cmcm", "property": "large polarons", "method": {"name": "r²SCAN+rVV10, by Fröhlich's model and Feynman's solution of it, from the band masses, the Born charges and the vibrations at Γ, with the response to a field in r²SCAN", "program": "dft", "known_error": "In our tests on six simple semiconductors and halides, the electrons' coupling lay within 20% of the value that follows from measurements in five (listed by Devreese, arXiv:cond-mat/0004497) and was half of it in CuCl (whose measured phonon we took from memory), and holes, edges of d or f bands and compounds of Pb, Bi or Po weren't tested."}, "notes": ["Spin–orbit coupling is left out. Where an edge is made of the levels of Se, other than s levels, it can change that carrier's mass severalfold, and the other values change with the mass.", "Masses are in electron masses, at the polar phonons' energy from each band edge, and α is the Fröhlich coupling. The model leaves out short-range forces, which can trap a carrier whatever its α.", "Here k is in the reciprocal vectors of the cell that is given.", "The remaining notes are on the crystal's structure and ground state.", "r²SCAN+rVV10 puts Cu's and Ag's filled d levels too high, so such a compound's gap is typically 0.6 to 1.1 eV too narrow, and can close."], "caution": "Some of these results are doubtful; see the notes after them.", "values": {"electron_frohlich_coupling": null, "electron_polaron_binding_meV": null, "electron_polaron_mass_m_e": null, "hole_frohlich_coupling": 2.19, "hole_polaron_binding_meV": 42, "hole_polaron_mass_m_e": 0.74, "mean_longitudinal_polar_phonon_meV": 20}, "structure": {"cell": {"a": 3.902, "b": 15.871, "c": 10.21}, "sites": [["Cs", "4c", 0, 0.2556, 0.25], ["Cu", "4c", 0, 0.534, 0.25], ["Zr", "4a", 0, 0, 0], ["Se", "4c", 0, 0.9418, 0.25], ["Se", "8f", 0, 0.3854, 0.5511]], "relaxed_in": "r²SCAN+rVV10", "starting_structure": "a measured one from the Crystallography Open Database"}, "ground_state": {"method": "r²SCAN+rVV10", "program": "dft", "energy_above_hull_meV_per_atom": 0, "magnetic_order": "none"}, "notes_on_the_results": {"notes": ["ε∞ is 8.53 and ε₀ is 72.3, and 1/ε∞ − 1/ε₀, as a mean over directions, is 0.102. The longitudinal polar modes that screen most lie between 9 and 30 meV. One mean stands for them only roughly.", "Electrons, at Γ: the conductivity mass is 0.61, and α uses ⟨√m⟩² = 0.93. Summed over the polar modes, α is 2.78, and with a mean phonon of 19 meV the length √(ħ/2mω) is 14.6 Å. The polaron is bound by 55.2 meV, and its mass is 1.4. With the band's anisotropy, the coupling is taken to add to the polaron's mass as α = 3.75 would in a round band. By direction and band, the masses run from about 0.25 to 4.5 or more, so one mass stands for them only roughly. None of these numbers for the electrons counts as a value, since in r²SCAN+rVV10 another valley at the zone-boundary point k = (0, 1, 0), or a flat stretch of the band, lies within 0.05 eV of their edge, and the model leaves that out.", "Holes, at Γ: the conductivity mass is 0.41, and α uses ⟨√m⟩² = 0.55. Summed over the polar modes, α is 2.19, and with a mean phonon of 19 meV the length √(ħ/2mω) is 19.4 Å. The polaron is bound by 42.0 meV, and its mass is 0.74. With the band's anisotropy, the coupling is taken to add to the polaron's mass as α = 2.85 would in a round band. By direction and band, the masses run from about 0.18 to 3.5 or more, so one mass stands for them only roughly.", "With so narrow a calculated gap, ε∞ and a light band's mass can be far off, and the polarons' values with them."]}, "run_times": {"this_property": ["r²SCAN+rVV10 finite-difference Γ-point phonons with their ground state, 2 runs (12 atoms): 2.6 min (120 k-points) and 8.8 min (450 k-points) on 16 vCPUs (Intel Xeon).", "r²SCAN DFPT permittivity and Born charges with their ground state (12 atoms, 120 k-points, 640-point k-mesh for the density and further k-points of its own for the field's response): 76 s on 16 vCPUs (Intel Xeon).", "r²SCAN+rVV10 single point with band energies (12 atoms, 80 k-points, bands at 56 k-points): 9 s on 16 vCPUs (AMD EPYC).", "r²SCAN+rVV10 single point with band energies, 2 runs (12 atoms, 80 k-points, bands at 4 k-points): 27 to 30 s each on 4 vCPUs (Intel Xeon).", "Together these used 3.5 vCPU-hours."]}}